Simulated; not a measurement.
{"formula": "C18H20N8O2Pt", "space_group": "P-1", "property": "effective masses", "method": {"name": "r²SCAN+rVV10 without spin–orbit coupling or phonons, as the bare bands' conductivity masses, averaged over each edge's carriers at 300 K", "program": "The DFT code and BoltzTraP2 26.3.1"}, "notes": ["A carrier's mass is the harmonic mean over directions.", "The distance to the next band is the least at one k-point, among the states within 0.1 eV of the edge.", "A density-of-states mass gives the effective density of states at 300 K, and can lie under the conductivity mass where a band isn't parabolic.", "Spin–orbit coupling on its heavy atoms can change the masses markedly.", "Values are capped at 50 mₑ. A heavier mass is only rough, and the interpolation's noise can make it far too light.", "Coordinates of k are in the reciprocal axes of the conventional cell.", "The remaining notes are on the crystal's structure and ground state.", "In a crystal of molecules, the gap in r²SCAN+rVV10 was typically 35 to 45% narrower than by G₀W₀ in our tests.", "With spin–orbit coupling a gap in r²SCAN+rVV10 is usually too narrow, so it needn't be nearer the real one than the gap without."], "values": {"electron_mass_mₑ": 5.7, "electron_masses_by_direction_mₑ": {"at 7° from a": 2.6, "at 17° from c": 7.8, "at 2° from the normal to the ac plane": "over 50"}, "electron_density_of_states_mass_mₑ": 5.1, "effective_density_of_conduction_states_at_300_K_per_cm3": 2.9e+20, "conduction_bottom_at": "Γ", "distance_to_the_next_conduction_band_eV": 1.18, "hole_mass_mₑ": 4.7, "hole_masses_by_direction_mₑ": {"along a": 1.6, "at 3° from b": "over 50", "at 3° from the normal to the ab plane": "over 50"}, "hole_density_of_states_mass_mₑ": 7.3, "effective_density_of_valence_states_at_300_K_per_cm3": 4.9e+20, "valence_top_at": "zone-boundary point k = (0.5, 0, 0)", "distance_to_the_next_valence_band_eV": 0.36}, "structure": {"cell": {"a": 4.506, "b": 10.385, "c": 10.81, "alpha": 68.81, "beta": 79.78, "gamma": 88.81}, "sites": [["Pt", "1a", 0, 0, 0], ["C", "2i", 0.1127, 0.1784, 0.8508], ["C", "2i", 0.1679, 0.6442, 0.5406], ["C", "2i", 0.157, 0.8573, 0.5924], ["C", "2i", 0.231, 0.0534, 0.115], ["C", "2i", 0.2665, 0.7969, 0.485], ["C", "2i", 0.3048, 0.6442, 0.7497], ["C", "2i", 0.3235, 0.6144, 0.9859], ["C", "2i", 0.4064, 0.5693, 0.878], ["C", "2i", 0.4173, 0.5458, 0.1072], ["O", "2i", 0.4141, 0.1852, 0.5446], ["N", "2i", 0.1774, 0.2824, 0.7601], ["N", "2i", 0.2503, 0.5761, 0.673], ["N", "2i", 0.2696, 0.7779, 0.7148], ["N", "2i", 0.3682, 0.0819, 0.1836], ["H", "2i", 0.0762, 0.3665, 0.4523], ["H", "2i", 0.0893, 0.1458, 0.3861], ["H", "2i", 0.1687, 0.8506, 0.3953], ["H", "2i", 0.1817, 0.7018, 0.9759], ["H", "2i", 0.2416, 0.9639, 0.5611], ["H", "2i", 0.2417, 0.4699, 0.711], ["H", "2i", 0.2798, 0.5936, 0.4732], ["H", "2i", 0.373, 0.831, 0.7614], ["H", "2i", 0.3413, 0.209, 0.6237], ["H", "2i", 0.349, 0.5815, 0.1901]], "relaxed_in": "r²SCAN+rVV10", "starting_structure": "a measured one from the Crystallography Open Database"}, "ground_state": {"method": "r²SCAN+rVV10", "program": "dft", "energy_above_hull_meV_per_atom": 191, "magnetic_order": "none"}, "notes_on_the_results": {"notes": ["Electrons, whose edge lies at Γ: 2.58 mₑ at 7° from a, 7.83 at 17° from c and 140 at 2° from the normal to the ac plane, with a harmonic mean of 5.74. Their density-of-states mass, with all bands and valleys, is 5.11 mₑ. At the edge's own wavevector, the next band lies 1.29 eV higher. Among the states within 0.1 eV of the edge, that vertical distance falls to about 1.18 eV.", "Holes, whose edge lies at the zone-boundary point k = (0.5, 0, 0): 1.58 mₑ along a, 500 at 3° from b and 7000 at 3° from the normal to the ab plane, with a harmonic mean of 4.72. Their density-of-states mass, with all bands and valleys, is 7.25 mₑ. At the edge's own wavevector, the next band lies 0.42 eV lower. Among the states within 0.1 eV of the edge, that vertical distance falls to about 0.36 eV."], "on_the_method": {"known_error": "We have no test on crystals of molecules or on bands as narrow as its electrons' and holes', whose masses depend strongly on the functional, and whose real carriers often hop as small polarons."}}, "run_times": {"this_property": ["r²SCAN+rVV10 single point with band energies, 4 runs (49 atoms, 20 k-points): from 19 s (bands at 68 k-points) to 52 s (bands at 320 k-points) on 16 vCPUs (Intel Xeon), summing to 2.6 min.", "BoltzTraP2, band interpolation and Boltzmann transport (49 atoms, 4 bands, 323 irreducible k-points): 3 s on 4 vCPUs (AMD EPYC).", "Together these used 42 vCPU-minutes."]}}